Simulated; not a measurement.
{"formula": "C4H12Cu3N20", "space_group": "P-1", "property": "Bader charges", "method": {"name": "r²SCAN+rVV10, with Bader's analysis of the density", "program": "our DFT code", "known_error": "In our tests on over 100 crystals, our DFT code's and VASP's mean charges of an element differed by 0.01 e in the median, and by about 0.3 e at most, in perchlorates, where our DFT code's match a calculation with all the electrons."}, "notes": ["Sites are numbered by element in the order of the structure's list, and are given only where an element's atoms differ by 0.05 e or more.", "A Bader charge is not an oxidation state: in a salt it's usually smaller, and in an alloy it also counts how the atoms share the space.", "Our own script averages the atoms' charges, and gives any maximum of the density on a bond between two like atoms of a non-metal or metalloid to those atoms.", "The remaining notes are on the crystal's structure and ground state.", "r²SCAN makes azides too stable beside N₂. So an azide can seem stable though the real one would release energy by giving off N₂.", "Without a U, the gap in r²SCAN+rVV10 of a compound with moments on an open d shell can be several times too narrow.", "r²SCAN+rVV10 can choose the wrong magnetic order, or give one to a crystal that really has none."], "caution": "The crystal's structure or ground state is in some doubt; see the notes after the results.", "values": {"mean_charges_e": {"Cu": 1.12, "C": 0.31, "N": -0.3, "H": 0.11}, "charges_of_unlike_sites_e": {"N1": -1.09, "N2": -0.41, "N3": -0.2, "N4": -0.09, "N5": -0.18, "N6": -0.4, "N7": -0.36, "N8": 0.04, "N9": -0.43, "N10": -0.19, "N11": -0.22, "N12": -1.1, "N13": -0.21, "N14": -0.04, "N15": -0.38, "N16": -0.21, "N17": -0.03, "N18": 0.03, "N19": -0.3, "N20": -0.21, "H1": 0.42, "H2": 0.02, "H3": 0.06, "H4": 0.06, "H5": 0.05, "H6": 0.04, "H7": 0.06, "H8": 0.05, "H9": 0.07, "H10": 0.45, "H11": 0.05, "H12": 0.04}, "mean_basin_volumes_Å3": {"Cu": 9.7, "C": 8.4, "N": 13.0, "H": 6.0}}, "structure": {"cell": {"a": 8.272, "b": 10.148, "c": 10.852, "alpha": 99.62, "beta": 101.45, "gamma": 111.11}, "sites": [["Cu", "2i", 0.0531, 0.2165, 0.2011], ["Cu", "2i", 0.1112, 0.8976, 0.5722], ["Cu", "2i", 0.2703, 0.0758, 0.3841], ["C", "2i", 0.1022, 0.5126, 0.2183], ["C", "2i", 0.2186, 0.6531, 0.8541], ["C", "2i", 0.2848, 0.5165, 0.2809], ["C", "2i", 0.3462, 0.3841, 0.0985], ["N", "2i", 0.038, 0.6219, 0.7718], ["N", "2i", 0.0517, 0.9113, 0.3887], ["N", "2i", 0.0654, 0.1802, 0.704], ["N", "2i", 0.075, 0.8608, 0.0231], ["N", "2i", 0.12, 0.9637, 0.1073], ["N", "2i", 0.136, 0.2384, 0.4378], ["N", "2i", 0.1703, 0.0708, 0.1955], ["N", "2i", 0.1786, 0.265, 0.791], ["N", "2i", 0.1642, 0.9248, 0.7642], ["N", "2i", 0.1994, 0.7108, 0.5346], ["N", "2i", 0.2213, 0.3453, 0.5277], ["N", "2i", 0.2935, 0.3787, 0.2197], ["N", "2i", 0.2981, 0.0141, 0.8471], ["N", "2i", 0.3073, 0.4494, 0.611], ["N", "2i", 0.3384, 0.0648, 0.574], ["N", "2i", 0.3539, 0.7392, 0.5665], ["N", "2i", 0.3684, 0.8762, 0.2956], ["N", "2i", 0.4241, 0.0978, 0.9262], ["N", "2i", 0.4927, 0.2421, 0.4008], ["N", "2i", 0.4883, 0.0945, 0.6407], ["H", "2i", 0.0434, 0.6101, 0.6774], ["H", "2i", 0.0843, 0.5076, 0.1148], ["H", "2i", 0.0872, 0.6102, 0.2645], ["H", "2i", 0.2238, 0.6854, 0.9563], ["H", "2i", 0.2494, 0.5568, 0.8355], ["H", "2i", 0.2451, 0.3974, 0.0267], ["H", "2i", 0.3192, 0.7435, 0.8329], ["H", "2i", 0.3026, 0.5243, 0.3846], ["H", "2i", 0.3552, 0.2819, 0.0587], ["H", "2i", 0.3869, 0.3598, 0.2831], ["H", "2i", 0.3945, 0.6106, 0.2709], ["H", "2i", 0.477, 0.4756, 0.1176]], "relaxed_in": "r²SCAN+rVV10", "starting_structure": "a measured one from the Crystallography Open Database"}, "ground_state": {"method": "r²SCAN+rVV10", "program": "our DFT code", "energy_above_hull_meV_per_atom": 400, "magnetic_order": "antiferromagnetic"}, "notes_on_the_results": {"notes": ["The remaining notes are on the crystal's structure and ground state.", "The crystal's relaxation moved far from the starting structure.", "Its volume ends 7% smaller than in the measured structure from which it began. The calculation leaves out thermal and zero-point expansion."]}, "run_times": {"this_property": ["Our DFT code, r²SCAN+rVV10 single point with Bader charges (156 atoms, 30 k-points, spin-polarised): 21 min on 16 vCPUs (Intel Xeon)."]}}